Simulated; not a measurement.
{"formula": "AgBiCu2F8", "space_group": "I422", "property": "surface energy and band edges", "of": {"face": "(1 0 1)", "terminations": ["F, with Ag at 0.30 Å beneath it as cut", "F, with Cu at 0.18 Å beneath it as cut"]}, "method": {"name": "r²SCAN on a slab", "program": "dft"}, "notes": ["The cut breaks 9.1 Ag–F (2.51 Å), 3.0 Bi–F (2.36 Å) and 3.0 Cu–F (1.89 Å) bonds per nm², for the two new faces together.", "The slab's two sides differ, so its energy and stress are their means, and any pair of numbers is in the order of the terminations.", "The slab is bare and stoichiometric. A learned potential (PET-OMat) chose its cut.", "The values leave out spin–orbit coupling.", "The remaining notes are on the crystal's structure and ground state.", "With spin–orbit coupling a gap in r²SCAN is usually too narrow, so it needn't be nearer the real one than the gap without.", "r²SCAN can choose the wrong magnetic order, or give one to a crystal that really has none."], "caution": "Some of these results are doubtful; see the notes after them.", "structure": {"cell": {"a": 5.546, "c": 10.474}, "sites": [["Ag", "2a", 0, 0, 0], ["Bi", "2b", 0, 0, 0.5], ["Cu", "4d", 0, 0.5, 0.25], ["F", "16k", 0.1623, 0.3146, 0.625]], "relaxed_in": "r²SCAN", "starting_structure": "a calculated one, made by putting other elements into a structure from the Materials Project or the Crystallography Open Database and relaxing it with the learned potential PET-OMat", "slab": {"atoms": 120, "thickness_A": 24.5, "surface_cell": {"a": 5.55, "b": 11.85, "gamma": 90.0}}}, "values": {"mean_surface_energy_J_per_m2": null, "ionisation_energy_eV": null, "electron_affinity_eV": null}, "ground_state": {"method": "r²SCAN", "program": "dft", "energy_above_hull_meV_per_atom": 1, "magnetic_order": "antiferromagnetic"}, "notes_on_the_results": {"notes": ["As cut, the slab has an electric field inside, from a polar cut or from charge that passes between its sides, and it wasn't relaxed. Another termination of this face needn't have one. Such a field tilts a slab's levels, and makes its energy depend on its thickness. So its figures are unreliable, and none is given as a value.", "The remaining notes are on the crystal's structure and ground state.", "Without a U, the gap in r²SCAN of a compound with moments on an open d shell can be several times too narrow."], "on_the_method": {"known_error": "None applies, since it gives no value."}}, "run_times": {"this_property": ["The learned potential PET-OMat, first guess at the structure, which DFT may not use (24 atoms): 17 s on 4 vCPUs (AMD EPYC).", "The learned potential PET-OMat, screening and relaxations of candidate slabs, 4 runs: from 2.1 min (at most 96 atoms, 1 face) to 8.8 min (at most 187 atoms, 4 faces) on 16 vCPUs (AMD EPYC), summing to 22 min.", "r²SCAN relaxation in a fixed cell, 5 runs (spin-polarised, cell with vacuum): from 20 s (24 atoms, 9 k-points, 4 steps) to 5.7 min (144 atoms, 6 k-points, 7 steps) on 16 vCPUs (AMD EPYC), summing to 12 min.", "r²SCAN single point, 9 runs (spin-polarised): from 24 s (24 atoms, 126 k-points) to 3.9 min (120 atoms, 8 k-points, cell with vacuum) on 16 vCPUs (AMD EPYC), summing to 17 min.", "r²SCAN single point, 5 runs (24 atoms, spin-polarised): from 33 s (9 k-points, cell with vacuum) to 90 s (48 k-points) on 4 vCPUs (AMD EPYC), summing to 4.7 min.", "r²SCAN single point, 2 runs (120 atoms, 50 k-points, spin-polarised, cell with vacuum): 9.3 to 20 min each on 32 vCPUs.", "r²SCAN single point with band energies, 2 runs (spin-polarised, cell with vacuum): 81 s (48 atoms, 16 k-points, bands at 28 k-points) and 8.6 min (144 atoms, 6 k-points, bands at 14 k-points) on 16 vCPUs (AMD EPYC).", "r²SCAN single point with band energies (24 atoms, 32 k-points, bands at 1 k-point, spin-polarised): 30 s on 4 vCPUs (AMD EPYC).", "HSE06 single point with band energies (24 atoms, 32 k-points, bands at 3 k-points, spin-polarised): 2.4 min on 16 vCPUs (AMD EPYC).", "HSE06 single point, 2 runs (spin-polarised, cell with vacuum): 1.8 min (24 atoms, 9 k-points) and 4.8 min (96 atoms, 2 k-points) on 16 vCPUs (AMD EPYC).", "Together these used 35 vCPU-hours.", "These runs were for 4 cuts of its faces together."]}}